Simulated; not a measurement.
{"material": "amorphous SiO₂/largely crystalline HfO₂ with an oxide layer of 75% U and 25% Be", "family": "dipole layers between amorphous silica and largely crystalline hafnia", "design": {"dopant": "Be", "codopant": "U", "share": 75}, "added_cations_1e14_per_cm2": {"Be": 1.81, "U": 5.44}, "method": "Learned potentials made this structure. NEP89 quenched the two films, and PET-MAD relaxed them, and then, with every mass set to 25 u, melted the middle of the stack at 5000 K, held it at 3200 K for 4.5 ps, cooled it to 1400 K in 9 ps and then to 100 K, and relaxed it. r²SCAN at 500 eV (PAW, Γ point, dipole correction) then relaxed it for up to 12 steps, towards 0.12 eV/Å. Atoms tagged 0 stayed where the potentials put them, and those tagged 2 moved as one body. The undoped stacks' and crystalline oxides' values were calculated beforehand in the DFT code, with the same PAW files. A threshold shift is the vacuum step of a blank, which is the same stack with a layer of HfO₂, less this stack's.", "check_against_measurements": "This method missed its check: for six elements, differences between mean shifts were 0.32 V off, where 0.25 was allowed and predicting no change gives 0.44. That supports a large change's direction, and not its size. The other quantities are unchecked. No measured shift was compared for Be. No measured shift was compared for U.", "limits": "There is no silicon channel, gate metal or fixed charge, and the layer was put at the interface by hand. The potentials have no explicit long-range electrostatics. PET-MAD's energies favour large dipoles more than r²SCAN's do, so it probably exaggerates differences between layers. The slab's free faces can set its gap. The melt's height is fixed by an assumed volume for each oxide, which the added thickness mostly repeats.", "note": "This is one small glass. Its step scatters from glass to glass by 0.6 to 1.2 V, depending on the layer, so only the mean of many is a prediction. A state's shares are as the DFT code divides it among the atoms, and another division would give other shares.", "zero_of_the_shifts": "The blank only adds HfO₂ to HfO₂, which should shift nothing, yet its vacuum step lies 0.26 ± 0.05 V from that of the stack with no layer, for an unknown cause. So the zero of these shifts is unsure by about that much, and those from the blank were mostly more negative than the measured ones. This layer's mean shift is negative from the blank and positive from the stack with no layer, so the calculation doesn't show which way it moves a threshold.", "threshold_shift_of_all_cells_V": {"mean": -0.044, "standard_error": 0.062, "cells": 123, "mean_from_the_stack_with_no_layer": 0.228}, "r2SCAN": {"vacuum_step_hafnia_less_silica_eV": -1.282, "slab_gap_eV": 1.686, "highest_filled_state_shares": {"Si": 0.0, "O": 0.95, "Hf": 0.05, "U": 0.0, "Be": 0.0}, "lowest_empty_state_shares": {"Si": 0.0, "O": 0.09, "Hf": 0.0, "U": 0.91, "Be": 0.0}, "threshold_shift_V": -0.226, "largest_force_left_eV_per_angstrom": 0.072, "dopants": {"Be": {"effective_coordination_number": 2.43, "oxygen_bond_angstrom": 1.483, "share_of_its_oxygens_on_Si": 0.8, "share_of_its_oxygens_on_Hf": 0.0}, "U": {"effective_coordination_number": 4.75, "oxygen_bond_angstrom": 2.033, "share_of_its_oxygens_on_Si": 0.38, "share_of_its_oxygens_on_Hf": 0.31}}, "Si_O_Si_bridges": 39, "oxygens_on_one_Si": 18, "O_O_bonds": 0}, "structure_from_the_learned_potentials": {"cell_angstrom": [10.5, 10.5, 30.0], "elements": "Si O O O O O O Si O Si O O Si O Si Si O O O O O O O Si O Si Si Si O Si O O Si O Si O O O Si Si O O O O O O Si Si O O O O O O Si Si O O O O O Si Si O O O O Si O Si O Si O Hf Hf O Hf Hf Hf O O Hf Hf O O Hf Hf O Hf O O O O O O O Hf O Hf Hf O O O Hf O O O O O O Hf O O Hf O O O Hf O O O Hf O O O Hf O Hf O O O O O O O Hf Hf O Hf Hf O O O O O U Be O O Be O O U O O U O O O O O U O U O O O O O U O O", "tags": "0001010101010001011001101010100111000001011010011110001100101100101111101222212122212212112121222111122122112211111112222221122111212121122121111111111111111111111111111111", "positions_angstrom": [[4.192, 7.309, 6.325], [10.113, 2.678, 7.001], [5.676, 0.878, 5.203], [3.786, 9.024, 12.685], [7.445, 2.252, 6.708], [2.464, 0.324, 14.282], [2.158, 2.069, 6.479], [4.769, 9.516, 11.498], [2.629, 6.923, 6.097], [0.439, 2.754, 12.149], [1.363, 6.406, 8.425], [2.217, 5.598, 10.714], [7.486, 5.762, 8.659], [6.693, 7.176, 8.546], [5.198, 10.013, 6.022], [8.994, 0.225, 9.675], [8.448, 8.192, 6.458], [8.941, 2.404, 15.271], [8.559, 5.712, 12.689], [10.499, 6.681, 6.058], [5.989, 3.708, 5.335], [3.71, 2.9, 10.516], [1.562, 8.132, 10.353], [3.377, 1.341, 7.275], [7.65, 1.003, 13.531], [1.363, 6.176, 6.797], [9.127, 1.21, 14.174], [5.959, 2.256, 6.085], [4.112, 0.414, 10.99], [1.162, 3.162, 7.161], [6.44, 9.789, 7.043], [3.686, 4.049, 14.936], [1.135, 6.622, 10.007], [0.062, 10.415, 9.683], [8.837, 1.728, 7.305], [5.156, 6.067, 5.965], [8.263, 9.516, 8.861], [6.666, 4.734, 7.705], [5.213, 7.354, 9.163], [7.607, 3.231, 15.727], [4.788, 8.552, 5.418], [6.198, 1.86, 11.439], [4.832, 5.982, 9.93], [4.737, 2.256, 7.185], [8.411, 0.352, 11.152], [1.644, 3.34, 8.716], [6.424, 5.077, 6.111], [7.122, 0.658, 12.057], [2.72, 5.848, 13.24], [8.762, 6.279, 18.653], [1.303, 2.015, 10.955], [8.926, 6.031, 7.976], [8.643, 1.626, 8.913], [3.774, 10.405, 6.691], [4.574, 1.877, 11.537], [9.095, 5.25, 11.275], [4.245, 7.67, 7.922], [7.83, 5.786, 5.61], [4.971, 8.517, 10.261], [1.404, 4.589, 6.474], [7.247, 4.374, 14.694], [2.518, 4.588, 17.408], [8.938, 6.659, 6.465], [8.978, 0.225, 6.693], [10.136, 1.628, 12.982], [2.813, 1.052, 8.772], [10.184, 6.279, 10.596], [2.336, 2.298, 9.755], [1.554, 3.277, 13.232], [3.6, 9.614, 14.214], [6.227, 9.818, 12.11], [8.029, 9.513, 7.251], [1.877, 4.74, 18.904], [9.584, 1.589, 24.371], [4.337, 9.423, 23.27], [0.838, 7.984, 24.794], [6.085, 1.588, 24.371], [4.463, 3.14, 19.34], [9.584, 6.839, 24.37], [4.367, 9.657, 21.138], [2.586, 8.306, 22.977], [7.834, 9.426, 23.273], [2.586, 6.835, 24.367], [4.159, 4.431, 20.945], [0.832, 5.543, 24.736], [0.836, 4.172, 23.268], [9.626, 5.503, 20.614], [7.83, 5.545, 24.743], [2.574, 0.721, 20.661], [0.886, 9.708, 21.108], [7.836, 2.738, 24.797], [2.709, 9.822, 19.227], [6.086, 3.058, 22.982], [2.671, 2.131, 19.099], [7.837, 7.987, 24.797], [4.335, 7.984, 24.796], [7.834, 4.175, 23.271], [4.402, 1.7, 20.914], [7.792, 8.351, 19.556], [6.084, 0.572, 20.704], [7.861, 9.682, 21.189], [2.586, 3.056, 22.976], [4.333, 2.734, 24.795], [4.383, 8.469, 19.462], [7.831, 0.296, 24.746], [9.574, 0.336, 22.786], [3.716, 1.578, 16.316], [5.971, 1.788, 18.807], [0.838, 2.734, 24.795], [2.581, 0.331, 22.785], [2.456, 5.808, 20.581], [7.75, 0.362, 16.871], [4.393, 6.945, 20.851], [0.675, 2.544, 18.563], [9.65, 10.389, 14.926], [0.502, 8.752, 17.348], [5.077, 6.563, 13.648], [0.836, 9.422, 23.269], [9.584, 8.31, 22.982], [6.081, 0.335, 22.785], [0.832, 0.293, 24.738], [4.335, 4.173, 23.268], [2.582, 5.581, 22.784], [7.772, 1.714, 20.846], [9.239, 1.515, 18.834], [6.086, 6.836, 24.37], [6.08, 5.584, 22.784], [6.109, 5.809, 20.667], [0.871, 4.574, 21.248], [0.584, 6.966, 20.44], [4.336, 0.293, 24.741], [6.203, 4.372, 19.264], [6.086, 8.309, 22.982], [4.048, 4.177, 17.672], [9.573, 5.585, 22.784], [7.876, 3.098, 19.298], [9.531, 0.516, 20.657], [9.585, 3.06, 22.982], [2.586, 1.586, 24.368], [1.101, 8.569, 19.311], [4.335, 5.542, 24.74], [7.888, 4.354, 21.096], [9.741, 3.933, 19.267], [4.079, 2.144, 13.032], [7.828, 3.836, 17.228], [2.78, 2.35, 14.732], [0.986, 9.4, 10.05], [8.05, 8.409, 17.432], [4.715, 9.546, 17.388], [8.098, 5.516, 14.109], [7.877, 5.186, 10.135], [5.718, 6.512, 16.317], [9.546, 10.066, 17.045], [9.934, 3.827, 11.472], [6.206, 9.612, 19.341], [3.861, 6.319, 15.007], [4.992, 10.247, 14.772], [3.194, 8.318, 15.087], [5.432, 4.456, 12.169], [6.296, 2.195, 15.845], [7.87, 6.905, 20.95], [5.563, 0.554, 16.664], [6.14, 7.106, 18.974], [3.906, 5.26, 11.708], [2.702, 7.3, 19.088], [0.717, 1.667, 20.508], [2.529, 5.956, 16.473], [8.487, 6.38, 15.453], [1.571, 3.423, 16.76], [7.464, 6.283, 17.12], [9.582, 9.423, 19.318], [0.53, 0.955, 17.246]]}, "structure_after_r2SCAN": {"cell_angstrom": [10.5, 10.5, 30.0], "elements": "Si O O O O O O Si O Si O O Si O Si Si O O O O O O O Si O Si Si Si O Si O O Si O Si O O O Si Si O O O O O O Si Si O O O O O O Si Si O O O O O Si Si O O O O Si O Si O Si O Hf Hf O Hf Hf Hf O O Hf Hf O O Hf Hf O Hf O O O O O O O Hf O Hf Hf O O O Hf O O O O O O Hf O O Hf O O O Hf O O O Hf O O O Hf O Hf O O O O O O O Hf Hf O Hf Hf O O O O O U Be O O Be O O U O O U O O O O O U O U O O O O O U O O", "tags": "0001010101010001011001101010100111000001011010011110001100101100101111101222212122212212112121222111122122112211111112222221122111212121122121111111111111111111111111111111", "positions_angstrom": [[4.192, 7.309, 6.325], [10.113, 2.678, 7.001], [5.676, 0.878, 5.203], [3.794, 9.064, 12.651], [7.445, 2.252, 6.708], [2.501, 0.348, 14.26], [2.158, 2.069, 6.479], [4.776, 9.528, 11.457], [2.629, 6.923, 6.097], [0.452, 2.786, 12.103], [1.363, 6.406, 8.425], [2.229, 5.564, 10.703], [7.486, 5.762, 8.659], [6.693, 7.176, 8.546], [5.198, 10.013, 6.022], [9.011, 0.22, 9.661], [8.448, 8.192, 6.458], [8.966, 2.433, 15.189], [8.598, 5.792, 12.62], [10.499, 6.681, 6.058], [5.989, 3.708, 5.335], [3.729, 2.907, 10.471], [1.608, 8.13, 10.367], [3.377, 1.341, 7.275], [7.661, 0.981, 13.499], [1.363, 6.176, 6.797], [9.14, 1.237, 14.093], [5.959, 2.256, 6.085], [4.135, 0.431, 10.951], [1.162, 3.162, 7.161], [6.44, 9.789, 7.043], [3.736, 4.085, 14.784], [1.173, 6.63, 10.003], [0.082, 10.419, 9.675], [8.837, 1.728, 7.305], [5.156, 6.067, 5.965], [8.263, 9.516, 8.861], [6.666, 4.734, 7.705], [5.213, 7.354, 9.163], [7.633, 3.292, 15.601], [4.788, 8.552, 5.418], [6.225, 1.849, 11.41], [4.825, 6.018, 9.984], [4.737, 2.256, 7.185], [8.433, 0.331, 11.142], [1.644, 3.34, 8.716], [6.424, 5.077, 6.111], [7.136, 0.636, 12.023], [2.724, 5.922, 13.223], [8.796, 6.344, 18.548], [1.33, 2.025, 10.95], [8.926, 6.031, 7.976], [8.643, 1.626, 8.913], [3.774, 10.405, 6.691], [4.606, 1.887, 11.489], [9.122, 5.28, 11.223], [4.245, 7.67, 7.922], [7.83, 5.786, 5.61], [4.974, 8.549, 10.218], [1.404, 4.589, 6.474], [7.277, 4.417, 14.552], [2.584, 4.669, 17.256], [8.938, 6.659, 6.465], [8.978, 0.225, 6.693], [10.13, 1.661, 12.904], [2.813, 1.052, 8.772], [10.207, 6.304, 10.555], [2.342, 2.296, 9.736], [1.545, 3.315, 13.211], [3.646, 9.654, 14.174], [6.236, 9.806, 12.08], [8.029, 9.513, 7.251], [1.929, 4.79, 18.742], [9.678, 1.69, 24.199], [4.43, 9.523, 23.098], [0.932, 8.084, 24.622], [6.179, 1.688, 24.199], [4.546, 3.226, 19.173], [9.678, 6.939, 24.198], [4.46, 9.765, 20.955], [2.68, 8.406, 22.805], [7.928, 9.526, 23.101], [2.68, 6.936, 24.195], [4.237, 4.53, 20.756], [0.926, 5.643, 24.564], [0.929, 4.272, 23.096], [9.715, 5.585, 20.456], [7.924, 5.646, 24.571], [2.679, 0.799, 20.498], [0.976, 9.799, 20.927], [7.93, 2.838, 24.625], [2.798, 9.898, 19.064], [6.18, 3.158, 22.809], [2.764, 2.207, 18.94], [7.93, 8.087, 24.625], [4.428, 8.084, 24.624], [7.928, 4.276, 23.099], [4.504, 1.802, 20.745], [7.887, 8.42, 19.405], [6.176, 0.65, 20.537], [7.956, 9.775, 21.006], [2.679, 3.156, 22.804], [4.427, 2.835, 24.623], [4.466, 8.547, 19.297], [7.924, 0.396, 24.573], [9.667, 0.436, 22.614], [3.791, 1.668, 16.226], [6.045, 1.846, 18.631], [0.932, 2.834, 24.623], [2.675, 0.432, 22.613], [2.539, 5.877, 20.43], [7.752, 0.345, 16.689], [4.51, 7.048, 20.692], [0.773, 2.636, 18.424], [9.734, 10.439, 14.844], [0.592, 8.846, 17.197], [5.092, 6.506, 13.429], [0.93, 9.522, 23.097], [9.678, 8.41, 22.81], [6.174, 0.435, 22.613], [0.926, 0.393, 24.566], [4.429, 4.273, 23.096], [2.676, 5.682, 22.612], [7.869, 1.801, 20.661], [9.314, 1.556, 18.613], [6.179, 6.936, 24.198], [6.173, 5.685, 22.612], [6.197, 5.886, 20.507], [0.961, 4.656, 21.069], [0.652, 7.047, 20.263], [4.43, 0.393, 24.569], [6.284, 4.435, 19.104], [6.18, 8.409, 22.81], [4.122, 4.293, 17.514], [9.667, 5.686, 22.612], [7.96, 3.19, 19.132], [9.618, 0.599, 20.503], [9.679, 3.16, 22.81], [2.679, 1.686, 24.196], [1.198, 8.641, 19.151], [4.429, 5.642, 24.568], [7.976, 4.449, 20.916], [9.823, 3.995, 19.101], [4.064, 2.166, 12.973], [7.897, 3.944, 17.074], [2.786, 2.379, 14.672], [0.992, 9.389, 10.065], [8.171, 8.422, 17.266], [4.745, 9.589, 17.247], [8.1, 5.586, 14.005], [7.883, 5.182, 10.126], [5.751, 6.605, 16.123], [9.655, 10.19, 16.935], [9.962, 3.863, 11.428], [6.304, 9.686, 19.155], [3.922, 6.349, 14.885], [5.047, 10.309, 14.702], [3.285, 8.34, 15.04], [5.438, 4.319, 12.028], [6.333, 2.269, 15.742], [7.932, 7.006, 20.81], [5.646, 0.598, 16.587], [6.236, 7.173, 18.785], [3.908, 5.161, 11.688], [2.792, 7.366, 18.944], [0.799, 1.746, 20.331], [2.534, 6.024, 16.329], [8.478, 6.486, 15.302], [1.663, 3.482, 16.595], [7.517, 6.368, 16.977], [9.673, 9.503, 19.148], [0.67, 1.036, 17.086]]}, "run_times": ["melt and quench of 2 cells with the learned potential PET-MAD, 64 runs (172 atoms): 2,895 to 4,950 s each on 4 vCPUs (AMD EPYC, Intel Xeon).", "r²SCAN relaxation, 128 runs (172 atoms): 465 to 4,455 s each on 16 vCPUs (AMD EPYC, Intel Xeon).", "HSE06 single point, 4 runs (172 atoms): 569 to 924 s each on 16 vCPUs (AMD EPYC)."]}